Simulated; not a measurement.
{"molecule": "CoMe(CO)2", "what": "How dicarbonyl(methyl)cobalt ionises, takes up an electron and breaks into ions, in the gas", "formula": "C3H3CoO2", "ligands": {"Me": "methyl", "CO": "carbonyl"}, "about": "Each species is calculated as one molecule in vacuum, in its lowest form found. Molecules are chosen to fill series, and some have never been made.", "series": ["The ions of MMe(CO)2, in the gas", "The ions of Co(CO)2X, in the gas", "The ions of CoMe(CO)ₙ, in the gas", "Ions by the loss of Me from MMe(CO)2, in the gas", "Ions by the loss of X from Co(CO)2X, in the gas", "Ions by the loss of Me from CoMe(CO)ₙ, in the gas", "Ions by the loss of CO from MMe(CO)2, in the gas", "Ions by the loss of CO from Co(CO)2X, in the gas", "Ions by the loss of CO from CoMe(CO)ₙ, in the gas"], "method": {"program": "PySCF 2.15.1, with density fitting. Our own code converges most of its orbitals, by direct minimisation, moves the atoms, and does some of its sums in a faster order.", "structures": "Relaxed in ωB97X-D3(BJ) and def2-TZVP (def2-SVP on C and H past 12 atoms), with core potentials beyond Kr, and with diffuse s and p functions for an anion. Differences of its forces gave the harmonic vibrations. Hirshfeld's charges and spins rest on spherical, spin-restricted Hartree–Fock atoms in their ground configurations, with fractional fillings.", "search": "A neutral's shapes, conformers and spins were searched with the learned potential OrbMol-v2, and then with DFT. Each ion was relaxed in its likely spins, first in def2-SVP, from the neutral's structure, from forms that the potential proposed and, with up to 8 atoms, from stretched and bent ones. It's the lowest form that any start reached, even if its bonds changed. Other isomers weren't searched for, and may lie lower.", "energies": "Differences of single points on those structures, with all electrons and scalar relativity (X2C), in x2c-TZVPPall with diffuse s, p and d functions (on H, x2c-TZVPall with a diffuse s). Each electronic state is the lowest found in ωB97X-D3(BJ), and the other methods start from it. Open shells are unrestricted, and so is a singlet where that was found to lower it. The main method is ωB97M-V, whose VV10 term is added after convergence, and B2GP-PLYP is a double hybrid. Each species has the spin that is lowest in ωB97M-V, unless all three other functionals put another lower. PBE0, and r²SCAN more so, tend to spread a hole or an extra electron too widely, which makes such ions too stable. An anion counts only if it holds its electron, in ωB97M-V and at its own structure, since the energy of one that doesn't depends on the basis.", "CCSD(T)": "On BHandHLYP's determinant of the same state, in x2c-QZVPPall with diffuse s to f functions (on H, x2c-TZVPPall with diffuse s and p). The empty orbitals are cut to the natural ones with fillings over about 10⁻⁴, and MP2 adds the rest. The valence is correlated, with the outer core of groups 1 to 12 and the filled d shell of groups 13 and 14. It isn't extrapolated to a complete basis.", "shared_terms": "Every method's value includes the same spin–orbit shift, from two-component X2C with Boettger's screening, in a split-valence basis, with 30% exact and 70% non-collinear Slater exchange, whose spin part is scaled where a transition metal's spin would otherwise change. In tests that scaling itself lowered a state by up to 0.14 eV (2% of an ionisation energy), and which states had it isn't recorded. The shift can also miss much of a degenerate level's lowering, which matters most in small radicals of heavy metals. Adiabatic values and thresholds are for 0 K, with the same unscaled zero-point energies. Vertical ones have none. An affinity is positive where the anion lies below the neutral.", "neutrals_whose_search_was_refined_in_PBE0-D3(BJ)_in_dft": ["Co(CO)2", "CH3", "CO"]}, "checks_against_measurements": ["On 24 measured vertical ionisation energies of transition metals' compounds (d⁰ and d¹⁰ halides and oxides, metallocenes and two carbonyls), ωB97M-V is off by a mean of 0.22 eV (2.3%), which passes the limit of 5% that was set beforehand, as do its trends. It had no case like this one, so this counts as unchecked.", "On 23 measured adiabatic ionisation energies of transition metals' compounds (small oxides, carbonyls, Cp compounds and three monofluorides), ωB97M-V is off by a mean of 0.22 eV (2.9%), which passes the limit of 5% that was set beforehand, as do its trends. It had no case like this one, so this counts as unchecked.", "On 36 measured adiabatic electron affinities of transition metals' compounds (mostly oxides and carbonyls, with only two halides), ωB97M-V is off by a mean of 0.20 eV (9.8%), which passes the limit of 12% that was set beforehand, as do its trends. It had no case like this one, so this counts as unchecked.", "On 14 measured vertical detachment energies (two thirds of them of metal halides' closed-shell anions), ωB97M-V is off by a mean of 0.13 eV (2.7%), but that is too few to judge. It gave no value for 1 more. Its mean signed error is -2.0%, and its largest is 0.22 eV. Its differences between related molecules are 17% off, and 5 of the 5 that are clearly not zero have the right sign. The other methods' mean errors are PBE0-D3(BJ) 11.1% on 14, r²SCAN-D4 15.0% on 14, B2GP-PLYP-D3(BJ) 5.4% on 14, CCSD(T) 1.2% on 14.", "On 16 measured thresholds of dissociative ionisation (of halomethanes, three hydrides and three carbonyls), ωB97M-V is off by a mean of 0.25 eV (2.1%), which passes the limit of 3% that was set beforehand, as do its trends. It had no case like this one, so this counts as unchecked.", "Vertical affinities and the other thresholds have no check of their own."], "check_of_the_search": "120 of these molecules, of up to 25 atoms, were drawn at random and calculated again from other starts, with twice the search. Of 63 main-group ones, 59 kept their ionisation energies and adiabatic affinity within 0.05 eV (about 0.5% of an ionisation energy), and in 1 a value changed by over 0.2 eV or only one search found the ion. Of 57 with a transition metal, 54 kept their ionisation energies and adiabatic affinity within 0.05 eV (about 0.5% of an ionisation energy), and in none a value changed by over 0.2 eV or only one search found the ion.", "check_in_a_second_code": "Psi4 1.11 repeated ωB97M-V's single points for 56 small molecules drawn at random, from its own first guess and with no search for the electronic state. Of 99 adiabatic ionisation energies and affinities, 88 agree within 0.02 eV (about 0.2% of an ionisation energy, or 1% of an affinity), and 9 differ by over 0.1 eV. In 8 of those Psi4's total energies are the higher, as they would be if it stopped in a higher state. The median difference is 0.3 meV. ", "doubts": ["Some of these results are doubtful; see the notes after them."], "ionisation": {"vertical_ionisation_energy": {"eV": {"ωB97M-V": 8.17, "PBE0-D3(BJ)": 8.27, "r²SCAN-D4": 8.35, "B2GP-PLYP-D3(BJ)": 8.28, "CCSD(T)": 8.33}, "agreement": "They agree on its sign, and span 0.18 eV (2% of ωB97M-V's).", "of_which_eV": {"spin–orbit": -0.01}}, "adiabatic_ionisation_energy": {"eV": {"ωB97M-V": 7.52, "PBE0-D3(BJ)": 7.66, "r²SCAN-D4": 7.71, "B2GP-PLYP-D3(BJ)": 7.68, "CCSD(T)": 7.51}, "agreement": "They agree on its sign, and span 0.20 eV (3% of ωB97M-V's).", "of_which_eV": {"zero-point": 0.04, "spin–orbit": 0.0}}, "the_ion's_relaxation_from_the_neutral's_structure_in_ωB97M-V_eV": -0.7, "the_orbital_that_is_emptied_in_ωB97M-V": {"percent_on": {"C 2p": 54, "Co 3d": 19, "Co 4s": 10, "C 2s": 8, "O 2p": 4, "beyond the free atoms' filled and partly filled shells": 4}, "rms_radius_Å": 1.7, "without_that_electron_it_is_a": "doublet"}}, "attachment": {"vertical_electron_affinity": {"eV": {"ωB97M-V": 0.78, "PBE0-D3(BJ)": 0.91, "r²SCAN-D4": 1.19, "B2GP-PLYP-D3(BJ)": 0.71, "CCSD(T)": 1.05}, "agreement": "They agree on its sign, and span 0.48 eV (62% of ωB97M-V's).", "of_which_eV": {"spin–orbit": 0.0}}, "adiabatic_electron_affinity": {"eV": {"ωB97M-V": 1.09, "PBE0-D3(BJ)": 1.29, "r²SCAN-D4": 1.7, "B2GP-PLYP-D3(BJ)": 1.0, "CCSD(T)": 1.58}, "agreement": "They agree on its sign, and span 0.70 eV (64% of ωB97M-V's).", "of_which_eV": {"zero-point": 0.04, "spin–orbit": 0.0}}, "anion's_vertical_detachment_energy": {"eV": {"ωB97M-V": 1.39, "PBE0-D3(BJ)": 1.5, "r²SCAN-D4": 1.77, "B2GP-PLYP-D3(BJ)": 1.12, "CCSD(T)": 1.69}, "agreement": "They agree on its sign, and span 0.65 eV (47% of ωB97M-V's).", "of_which_eV": {"spin–orbit": 0.0}}, "the_ion's_relaxation_from_the_neutral's_structure_in_ωB97M-V_eV": -0.28, "the_extra_electron's_orbital_in_the_relaxed_anion_in_ωB97M-V": {"percent_on": {"Co 3d": 88, "Co 4s": 10}, "rms_radius_Å": 1.0, "without_that_electron_it_is_a": "triplet"}}, "breaking": {"a_threshold_is": "The least energy that an electron has to bring, for two parts at rest in their lowest forms. An ion can appear later than that, since no barrier or rate of breaking is calculated, and attachment happens only at the molecule's resonances, which aren't calculated either. A negative threshold means that the step gives out energy. To break a bond into neutrals or an ion pair, an electron usually has to excite the molecule first, which can take several eV more than the energy given. Only the breaks that are listed were calculated, and another, such as one within a ligand or the loss of H2 or HX, may need less.", "breaks": [{"parts": [{"species": "Co(CO)2", "name": "dicarbonylcobalt", "spins": {"Co(CO)2": "doublet", "Co(CO)2⁺": "triplet", "Co(CO)2⁻": "singlet"}, "in_ωB97M-V_eV": {"adiabatic ionisation energy": 6.65, "adiabatic electron affinity": 0.69}}, {"species": "CH3", "name": "methyl radical", "spins": {"CH3": "doublet", "CH3⁺": "singlet", "CH3⁻": "singlet"}, "in_ωB97M-V_eV": {"adiabatic ionisation energy": 9.74, "adiabatic electron affinity": 0.05}}], "thresholds": [{"bond dissociation energy at 0 K": "CoMe(CO)2 → Co(CO)2 + CH3", "eV": {"ωB97M-V": 1.96, "PBE0-D3(BJ)": 1.93, "r²SCAN-D4": 1.78, "B2GP-PLYP-D3(BJ)": 0.93, "CCSD(T)": 1.75}, "agreement": "They agree on its sign, and span 1.03 eV (53% of ωB97M-V's).", "of_which_eV": {"zero-point": -0.13, "spin–orbit": -0.01}}, {"dissociative ionisation": "e⁻ + CoMe(CO)2 → Co(CO)2⁺ + CH3 + 2 e⁻", "eV": {"ωB97M-V": 8.61, "PBE0-D3(BJ)": 8.78, "r²SCAN-D4": 9.12, "B2GP-PLYP-D3(BJ)": 8.68, "CCSD(T)": 8.9}, "agreement": "They agree on its sign, and span 0.51 eV (6% of ωB97M-V's).", "of_which_eV": {"zero-point": -0.11, "spin–orbit": 0.0}, "dissociation_energy_of_CoMe(CO)2⁺_into_these_in_ωB97M-V_eV": 1.09}, {"dissociative ionisation": "e⁻ + CoMe(CO)2 → Co(CO)2 + CH3⁺ + 2 e⁻", "eV": {"ωB97M-V": 11.7, "PBE0-D3(BJ)": 11.92, "r²SCAN-D4": 11.94, "B2GP-PLYP-D3(BJ)": 10.7, "CCSD(T)": 11.55}, "agreement": "They agree on its sign, and span 1.24 eV (11% of ωB97M-V's).", "of_which_eV": {"zero-point": -0.08, "spin–orbit": -0.01}, "dissociation_energy_of_CoMe(CO)2⁺_into_these_in_ωB97M-V_eV": 4.18}, {"dissociative attachment": "e⁻ + CoMe(CO)2 → Co(CO)2⁻ + CH3", "eV": {"ωB97M-V": 1.27, "PBE0-D3(BJ)": 1.05, "r²SCAN-D4": 0.75, "B2GP-PLYP-D3(BJ)": 1.39, "CCSD(T)": 1.12}, "agreement": "They agree on its sign, and span 0.64 eV (50% of ωB97M-V's).", "of_which_eV": {"zero-point": -0.14, "spin–orbit": -0.01}, "dissociation_energy_of_CoMe(CO)2⁻_into_these_in_ωB97M-V_eV": 2.36}, {"dissociative attachment": "e⁻ + CoMe(CO)2 → Co(CO)2 + CH3⁻", "eV": {"ωB97M-V": 1.91, "PBE0-D3(BJ)": 2.0, "r²SCAN-D4": 1.91, "B2GP-PLYP-D3(BJ)": 0.98, "CCSD(T)": 1.69}, "agreement": "They agree on its sign, and span 1.02 eV (53% of ωB97M-V's).", "of_which_eV": {"zero-point": -0.16, "spin–orbit": -0.01}, "dissociation_energy_of_CoMe(CO)2⁻_into_these_in_ωB97M-V_eV": 3.0}, {"ion pair": "e⁻ + CoMe(CO)2 → Co(CO)2⁺ + CH3⁻ + e⁻", "eV": {"ωB97M-V": 8.56, "PBE0-D3(BJ)": 8.85, "r²SCAN-D4": 9.25, "B2GP-PLYP-D3(BJ)": 8.72, "CCSD(T)": 8.84}, "agreement": "They agree on its sign, and span 0.69 eV (8% of ωB97M-V's).", "of_which_eV": {"zero-point": -0.15, "spin–orbit": 0.0}}]}, {"parts": [{"species": "CoMe(CO)", "name": "carbonyl(methyl)cobalt", "spins": {"CoMe(CO)": "triplet", "CoMe(CO)⁺": "quartet", "CoMe(CO)⁻": "doublet"}, "in_ωB97M-V_eV": {"adiabatic ionisation energy": 7.73, "adiabatic electron affinity": 1.04}}, {"species": "CO", "name": "carbon monoxide", "spins": {"CO": "singlet", "CO⁺": "doublet"}, "in_ωB97M-V_eV": {"adiabatic ionisation energy": 14.21}, "notes": ["No form of CO⁻ was found that holds its electron and lies less than 1 eV above CO, in ωB97X-D3(BJ) and without zero-point energy."]}], "thresholds": [{"bond dissociation energy at 0 K": "CoMe(CO)2 → CoMe(CO) + CO", "eV": {"ωB97M-V": 0.75, "PBE0-D3(BJ)": 0.95, "r²SCAN-D4": 1.22, "B2GP-PLYP-D3(BJ)": 0.75, "CCSD(T)": 0.88}, "agreement": "They agree on its sign, and span 0.47 eV (63% of ωB97M-V's).", "of_which_eV": {"zero-point": -0.06, "spin–orbit": -0.01}}, {"dissociative ionisation": "e⁻ + CoMe(CO)2 → CoMe(CO)⁺ + CO + 2 e⁻", "eV": {"ωB97M-V": 8.48, "PBE0-D3(BJ)": 8.77, "r²SCAN-D4": 9.33, "B2GP-PLYP-D3(BJ)": 9.11, "CCSD(T)": 8.83}, "agreement": "They agree on its sign, and span 0.85 eV (10% of ωB97M-V's).", "of_which_eV": {"zero-point": -0.08, "spin–orbit": 0.0}, "dissociation_energy_of_CoMe(CO)2⁺_into_these_in_ωB97M-V_eV": 0.96}, {"dissociative ionisation": "e⁻ + CoMe(CO)2 → CoMe(CO) + CO⁺ + 2 e⁻", "eV": {"ωB97M-V": 14.96, "PBE0-D3(BJ)": 14.93, "r²SCAN-D4": 15.05, "B2GP-PLYP-D3(BJ)": 14.77, "CCSD(T)": 14.87}, "agreement": "They agree on its sign, and span 0.28 eV (2% of ωB97M-V's).", "of_which_eV": {"zero-point": -0.06, "spin–orbit": -0.01}, "dissociation_energy_of_CoMe(CO)2⁺_into_these_in_ωB97M-V_eV": 7.44}, {"dissociative attachment": "e⁻ + CoMe(CO)2 → CoMe(CO)⁻ + CO", "eV": {"ωB97M-V": -0.29, "PBE0-D3(BJ)": -0.12, "r²SCAN-D4": -0.17, "B2GP-PLYP-D3(BJ)": 0.42, "CCSD(T)": -0.5}, "agreement": "They disagree on its sign, and span 0.92 eV (317% of ωB97M-V's).", "of_which_eV": {"zero-point": -0.1, "spin–orbit": -0.01}, "dissociation_energy_of_CoMe(CO)2⁻_into_these_in_ωB97M-V_eV": 0.8}, {"ion pair": "e⁻ + CoMe(CO)2 → CoMe(CO)⁻ + CO⁺ + e⁻", "eV": {"ωB97M-V": 13.93, "PBE0-D3(BJ)": 13.86, "r²SCAN-D4": 13.67, "B2GP-PLYP-D3(BJ)": 14.44, "CCSD(T)": 13.5}, "agreement": "They agree on its sign, and span 0.94 eV (7% of ωB97M-V's).", "of_which_eV": {"zero-point": -0.09, "spin–orbit": -0.01}}]}], "notes": ["In ωB97M-V the lowest dissociative ionisation here is e⁻ + CoMe(CO)2 → CoMe(CO)⁺ + CO + 2 e⁻, at 8.48 eV. Another is lower in r²SCAN-D4 and B2GP-PLYP-D3(BJ).", "In ωB97M-V the lowest dissociative attachment here is e⁻ + CoMe(CO)2 → CoMe(CO)⁻ + CO, at -0.29 eV. It's the lowest in the other methods too."]}, "structures": [{"species": "CoMe(CO)2", "spin": "triplet", "⟨S²⟩_in_ωB97M-V": 2.04, "spins_relaxed": ["singlet", "triplet"], "electronic_energies_of_other_low_spins_over_this_one_eV": {"singlet": {"ωB97M-V": 0.48, "PBE0-D3(BJ)": 0.44, "r²SCAN-D4": 0.21, "B2GP-PLYP-D3(BJ)": 0.27, "note": "This is a mixture of spins (⟨S²⟩ is 0.61 in ωB97M-V), so the pure singlet's gap may differ much."}}, "starts_relaxed": {"by the learned potential": 34, "by DFT": 3}, "in_ωB97X-D3(BJ)": {"parts": [{"part": "Co", "count": 1, "Hirshfeld_charge_e": 0.2, "Hirshfeld_spin": 1.99}, {"part": "Me", "count": 1, "distances_Å": {"Co–C": 1.993}, "Hirshfeld_charge_e": -0.27, "Hirshfeld_spin": 0.05}, {"part": "CO", "count": 1, "distances_Å": {"Co–C": 1.88}, "Hirshfeld_charge_e": 0.02, "Hirshfeld_spin": -0.01}, {"part": "CO", "count": 1, "distances_Å": {"Co–C": 1.901}, "Hirshfeld_charge_e": 0.04, "Hirshfeld_spin": -0.02}], "angles_degrees": {"C–Co–C": [101, 112, 147]}, "zero_point_energy_eV": 1.353, "atoms_Å": "Co 0.000 0.000 0.000; C 1.642 -1.124 -0.116; H 2.544 -0.587 0.201; H 1.831 -1.494 -1.130; H 1.548 -2.004 0.534; C -1.703 0.218 0.766; O -2.725 0.323 1.243; C 0.108 1.540 -1.109; O 0.297 2.412 -1.806"}}, {"species": "CoMe(CO)2⁺", "spin": "doublet", "⟨S²⟩_in_ωB97M-V": 0.86, "spins_relaxed": ["doublet", "quartet"], "electronic_energies_of_other_low_spins_over_this_one_eV": {"quartet": {"ωB97M-V": 0.04, "PBE0-D3(BJ)": 0.07, "r²SCAN-D4": 0.34, "B2GP-PLYP-D3(BJ)": 0.51}}, "starts_relaxed": {"by the learned potential": 36, "by DFT": 5}, "in_ωB97X-D3(BJ)": {"parts": [{"part": "Co", "count": 1, "Hirshfeld_charge_e": 0.42, "Hirshfeld_spin": 1.25}, {"part": "Me", "count": 1, "distances_Å": {"Co–C": 1.896}, "Hirshfeld_charge_e": 0.13, "Hirshfeld_spin": -0.22}, {"part": "CO", "count": 1, "distances_Å": {"Co–C": 1.976}, "Hirshfeld_charge_e": 0.23, "Hirshfeld_spin": 0.0}, {"part": "CO", "count": 1, "distances_Å": {"Co–C": 1.822}, "Hirshfeld_charge_e": 0.22, "Hirshfeld_spin": -0.03}], "angles_degrees": {"C–Co–C": [87, 104, 169]}, "zero_point_energy_eV": 1.391, "atoms_Å": "Co 0.000 0.000 0.000; C 1.699 -0.699 -0.470; H 2.567 -0.133 -0.135; H 1.816 -1.042 -1.498; H 1.487 -1.553 0.216; C -1.796 0.410 0.716; O -2.811 0.672 1.102; C 0.363 1.386 -1.126; O 0.634 2.216 -1.829"}}, {"species": "CoMe(CO)2⁻", "spin": "doublet", "⟨S²⟩_in_ωB97M-V": 1.13, "spins_relaxed": ["doublet", "quartet"], "starts_relaxed": {"by the learned potential": 36, "by DFT": 5}, "in_ωB97X-D3(BJ)": {"parts": [{"part": "Co", "count": 1, "Hirshfeld_charge_e": -0.08, "Hirshfeld_spin": 1.33}, {"part": "Me", "count": 1, "distances_Å": {"Co–C": 2.042}, "Hirshfeld_charge_e": -0.4, "Hirshfeld_spin": 0.04}, {"part": "CO", "count": 1, "distances_Å": {"Co–C": 1.77}, "Hirshfeld_charge_e": -0.25, "Hirshfeld_spin": -0.17}, {"part": "CO", "count": 1, "distances_Å": {"Co–C": 1.767}, "Hirshfeld_charge_e": -0.27, "Hirshfeld_spin": -0.2}], "angles_degrees": {"C–Co–C": [95, 130, 135]}, "zero_point_energy_eV": 1.316, "atoms_Å": "Co 0.000 0.000 0.000; C -0.457 0.808 1.819; H -1.023 0.127 2.471; H 0.449 1.102 2.370; H -1.065 1.719 1.702; C 0.978 0.651 -1.324; O 1.614 1.038 -2.217; C -0.402 -1.508 -0.828; O -0.638 -2.486 -1.414"}}], "notes_on_the_results": {"doubts": ["ωB97M-V is 0.49 eV from CCSD(T) for the adiabatic electron affinity (and over 0.35 eV for 2 thresholds), so the main value is unsure.", "CCSD(T) is unsure, since its triples move it by 0.76 eV for e⁻ + CoMe(CO)2 → CoMe(CO)⁺ + CO + 2 e⁻.", "The double hybrid lies 0.99 eV outside the other functionals' range for e⁻ + CoMe(CO)2 → Co(CO)2 + CH3⁺ + 2 e⁻ (and over 0.6 eV for 2 more thresholds). Either side may be wrong, as where one determinant describes a species badly.", "The quartet of CoMe(CO)2⁺ lies too close to its doublet to be sure of its spin.", "In the reference determinant of CCSD(T), CoMe(CO)2⁺ is a mixture of spins (⟨S²⟩ is 1.10, against 0.75 for a pure doublet), which makes CCSD(T) and B2GP-PLYP-D3(BJ) less sure.", "In ωB97M-V, CoMe(CO)2⁻ is a mixture of spins (⟨S²⟩ is 1.13, against 0.75 for a pure doublet), and no energy is corrected for that.", "In the reference determinant of B2GP-PLYP-D3(BJ), Co(CO)2 is a mixture of spins (⟨S²⟩ is 0.92, against 0.75 for a pure doublet), which makes B2GP-PLYP-D3(BJ) less sure.", "The methods disagree on the spin of Co(CO)2⁻: the triplet is lower in B2GP-PLYP-D3(BJ), by up to 0.11 eV. The relaxed Co(CO)2⁻ is taken as the singlet in every method.", "In ωB97M-V, Co(CO)2⁻ is a mixture of spins (⟨S²⟩ is 1.20, against 0.00 for a pure singlet), and no energy is corrected for that.", "In ωB97M-V, CoMe(CO)⁻ is a mixture of spins (⟨S²⟩ is 1.04, against 0.75 for a pure doublet), and no energy is corrected for that.", "In ωB97M-V, CoMe(CO)2⁺ at the neutral's structure is a mixture of spins (⟨S²⟩ is 1.45, against 0.75 for a pure doublet), and no energy is corrected for that.", "In ωB97M-V, CoMe(CO)2⁻ at the neutral's structure is a mixture of spins (⟨S²⟩ is 1.37, against 0.75 for a pure doublet), and no energy is corrected for that."]}, "run_times": ["search over shapes, conformers and spins, with the learned potential OrbMol-v2, 2 runs (7 to 9 atoms): 28 to 36 s each on 4 vCPUs (AMD EPYC).", "ωB97X-D3(BJ) relaxations of a neutral species, with its vibrations, and its single points in four functionals and with spin–orbit coupling, and its ions at that structure, its Hartree–Fock orbitals and its dipole in small fields, in PySCF, 5 runs (2 to 9 atoms): 21 to 2,726 s each on 4 vCPUs (AMD EPYC).", "CCSD(T) in a quadruple-zeta basis, in PySCF, 18 runs (5 to 9 atoms): 288 to 3,139 s each on 16 vCPUs (AMD EPYC).", "search over the ions' shapes, conformers and spins, with the learned potential OrbMol-v2, 4 runs (4 to 9 atoms): 20 to 69 s each on 4 vCPUs (AMD EPYC).", "ωB97X-D3(BJ) relaxations of a cation, with its vibrations, and its single points in four functionals and with spin–orbit coupling, in PySCF, 5 runs (2 to 9 atoms): 17 to 1,292 s each on 4 vCPUs (AMD EPYC).", "ωB97X-D3(BJ) relaxations of an anion, with its vibrations, and its single points in four functionals and with spin–orbit coupling, in PySCF, 4 runs (4 to 9 atoms): 29 to 2,112 s each on 4 vCPUs (AMD EPYC).", "CCSD(T) in a quadruple-zeta basis, in PySCF, 5 runs (2 to 4 atoms): 7 to 14 s each on 4 vCPUs (AMD EPYC).", "ωB97X-D3(BJ) relaxations of an anion, in PySCF (2 atoms): 14 s on 4 vCPUs (AMD EPYC)."]}